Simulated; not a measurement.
{"formula": "NiCu2Zn", "space_group": "C2/m", "property": "Bader charges", "method": {"name": "r²SCAN, with Bader's analysis of the density", "program": "our DFT code", "known_error": "In our tests on over 100 crystals, our DFT code's and VASP's mean charges of an element differed by 0.01 e in the median, and by about 0.3 e at most, in perchlorates, where our DFT code's match a calculation with all the electrons."}, "notes": ["A Bader charge is not an oxidation state: in a salt it's usually smaller, and in an alloy it also counts how the atoms share the space.", "Our own script averages the atoms' charges, and gives any maximum of the density on a bond between two like atoms of a non-metal or metalloid to those atoms.", "Electrons between the atoms, as in an electride, count as an atom's unless the density has a maximum there."], "caution": "The crystal's structure or ground state is in some doubt; see the notes after the results.", "values": {"mean_charges_e": {"Ni": -0.17, "Cu": -0.02, "Zn": 0.22}, "mean_basin_volumes_Å3": {"Ni": 11.8, "Cu": 11.5, "Zn": 11.4}}, "structure": {"cell": {"a": 8.466, "b": 2.586, "c": 4.307, "beta": 101.49}, "sites": [["Ni", "2a", 0, 0, 0], ["Cu", "4i", 0.2526, 0, 0.7554], ["Zn", "2d", 0, 0.5, 0.5]], "relaxed_in": "r²SCAN", "starting_structure": "a calculated one from the Alexandria database"}, "ground_state": {"method": "r²SCAN", "program": "our DFT code", "energy_above_hull_meV_per_atom": 45, "magnetic_order": "none"}, "notes_on_the_results": {"notes": ["The remaining notes are on the crystal's structure and ground state.", "Another structure of this formula, a measured one (COD 2310325) in space group P4/mmm, lies 39 meV per atom below the crystal."]}, "run_times": {"this_property": ["Our DFT code, r²SCAN single point with Bader charges (4 atoms, 5,184 k-points): 16 s on 16 vCPUs (Intel Xeon)."]}}